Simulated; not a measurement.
{"formula": "CeCu2Sn2", "space_group": "P4/nmm", "property": "plasma frequency and Fermi velocity", "method": {"name": "r²SCAN", "program": "The DFT code and BoltzTraP2 26.3.1", "known_error": "In our tests on 28 metals, its plasma frequencies missed the measured ones by 13% in the median and were mostly too high, most of all in the magnets Fe and FeSn, at 1.7 and 2.6 times the measured."}, "notes": ["BoltzTraP2 interpolated the bands from 1573 irreducible k-points. The sums over the Fermi surface are at 300 K, without spin–orbit coupling, averaged over magnetic domains. The plasma frequency is Drude's, unscreened. All electrons are taken to have one mean free path λ, which isn't calculated. Correlations that make electrons heavier are left out.", "These are the figures of the magnetic order that is given, and can change much with that order.", "Where Ce's 4f states lie at the Fermi level, their correlation can make the real velocity and plasma frequency far lower.", "The remaining notes are on the crystal's structure and ground state.", "r²SCAN leaves the 4f electron of trivalent Ce at the Fermi level, which can make an insulator a metal. A partly filled 4f shell has several states in r²SCAN, and a calculation can end in one that is up to 0.1 eV per atom above the lowest.", "r²SCAN can give a metal moments that are too large, or that the real one lacks, and can choose the wrong order."], "caution": "The crystal's structure or ground state is in some doubt; see the notes after the results.", "values": {"plasma_frequency_eV": 3.8, "rms_fermi_velocity_1e5_m_per_s": 5.15, "resistivity_times_mean_free_path_1e-16_ohm_m2": 18.8, "lowest_plasma_frequency_eV": 3.4, "highest_plasma_frequency_eV": 3.99, "resistivity_times_mean_free_path_along_best_axis_1e-16_ohm_m2": 17.4, "resistivity_times_mean_free_path_along_worst_axis_1e-16_ohm_m2": 22.5}, "structure": {"origin_choice": 2, "cell": {"a": 4.487, "c": 10.491}, "sites": [["Ce", "2c", 0.25, 0.25, 0.2391], ["Cu", "2a", 0.75, 0.25, 0], ["Cu", "2c", 0.25, 0.25, 0.6335], ["Sn", "2b", 0.75, 0.25, 0.5], ["Sn", "2c", 0.25, 0.25, 0.8744]], "relaxed_in": "r²SCAN", "starting_structure": "a calculated one from the Materials Project"}, "ground_state": {"method": "r²SCAN", "program": "dft", "energy_above_hull_meV_per_atom": 0, "magnetic_order": "antiferromagnetic"}, "notes_on_the_results": {"notes": ["The plasma frequency is 3.99 eV in the ab plane and 3.40 along c, with a root mean square of 3.80. On their own k-mesh, these sums have 0.44 states per eV and atom at the Fermi level.", "The resistivity times λ is 17.4 × 10⁻¹⁶ Ω m² in the ab plane and 22.5 along c, with a harmonic mean of 18.8.", "The remaining notes are on the crystal's structure and ground state.", "Learned potentials relaxed some other structures of this formula and put them higher, and DFT didn't calculate them, so one may still be lower."]}, "run_times": {"this_property": ["r²SCAN single point with band energies, 15 runs (20 atoms, 216 k-points, spin-polarised): from 2.5 min (bands at 107 k-points) to 12 min (bands at 314 k-points) on 16 vCPUs (AMD EPYC), summing to 91 min.", "BoltzTraP2, band interpolation and Boltzmann transport, 5 runs (20 atoms, 24 bands): from 5 s (50 irreducible k-points) to 26 s (1,573 irreducible k-points) on 4 vCPUs (AMD EPYC), summing to 57 s.", "Together these used 24 vCPU-hours."]}}